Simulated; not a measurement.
{"formula": "Cs4PbBr6", "space_group": "R-3c", "property": "the electronic and static permittivities, Born charges and optical vibrations at Γ", "method": {"name": "the dielectric response, starting from the crystal as relaxed in PBEsol", "program": "our DFT code", "run_in": "PBEsol", "as_run": ["Our DFT code calculated the response to a field and the vibrations at Γ by perturbation theory in PBEsol, for the relaxed crystal."], "by_quantity": ["birefringence: PBEsol, of the electrons alone, at long wavelengths; in size", "refractive index: PBEsol, of the electrons alone, at long wavelengths"], "in_general": "Perturbation theory gives the electronic permittivity and, except in most magnets, the Born charges. Where it can't take the ground state's functional, another stands in. Harmonic vibrations give the ions' part. Against measurements, r²SCAN's electronic permittivity was typically 5% off (HSE06's 2%), at worst 31% high or 66% low, and the top frequency 3%. Across 120 crystals, r²SCAN's static permittivity was typically 4% off below 20, and 21% above. Our DFT code gives the electrons' response and force constants. A repeat uses VASP. Our own scripts take slopes where runs give only forces or Berry phases, impose symmetry and sum rules, find the modes, and apply Gonze and Lee's formulas."}, "notes": ["Our DFT code calculated the response to a field and the vibrations at Γ by perturbation theory in PBEsol, for the relaxed crystal."], "values": {"electronic_permittivity": 3.22, "static_permittivity": 8.1, "refractive_index": 1.793, "birefringence": 0.012, "lowest_optical_vibration_at_Γ_in_cm⁻¹": 20, "highest_vibration_at_Γ_without_the_longitudinal_shift_in_cm⁻¹": 122, "highest_vibration_at_Γ_with_the_longitudinal_shift_in_cm⁻¹": 128}, "structure": {"cell": {"a": 13.596, "c": 17.144}, "sites": [["Cs", "6a", 0, 0, 0.25], ["Cs", "18e", 0.3771, 0, 0.25], ["Pb", "6b", 0, 0, 0], ["Br", "36f", 0.0291, 0.1935, 0.3981]], "relaxed_in": "PBEsol", "starting_structure": "a measured one from the Crystallography Open Database"}, "notes_on_the_results": {"notes": ["Electronic permittivity ε∞, with the ions held: 3.20 in the plane of a and b and 3.24 along c, with a mean of 3.22. Well below the gap and above the vibrations, the mean gives a refractive index of 1.793, and the birefringence is 0.012, with the higher index for a field along c.", "Born charges in e, as means over directions: Cs1 +1.23 (principal values +0.94, +0.94 and +1.82), Cs2 +1.32 (principal values +1.09, +1.26 and +1.60), Pb +2.98, Br −1.36 (principal values −2.09, −1.02 and −0.97).", "Static permittivity, with the ions free and the cell held: 8.15 in the plane of a and b and 8.11 along c, with a mean of 8.14. Of the 4.92 that the ions add to the mean, 1.07 comes from the vibration at 84 cm⁻¹ (kinetic energy 55% Br, 31% Cs and 13% Pb), 1.04 from that at 64 cm⁻¹ (64% Br and 31% Cs) and 0.94 from that at 92 cm⁻¹ (50% Pb and 46% Br). The lowest vibration that adds 0.1 or more is at 37 cm⁻¹ (66% Cs and 27% Br), and adds 0.13. The polar vibrations' mean frequency, weighted by what each adds and taken over inverse squares, is 64 cm⁻¹.", "Optical vibrations at Γ, without the longitudinal shift, run from 20 to 122 cm⁻¹, and number 63. The lowest one's kinetic energy is 66% Cs and 34% Br, and the highest one's 100% Br. With the field that a long polar wave brings, the highest frequency in any direction is 128 cm⁻¹, and that vibration's kinetic energy is 59% Br, 27% Pb and 13% Cs."]}, "run_times": {"this_calculation": ["Our DFT code, PBEsol DFPT Γ-point phonons, permittivity and Born charges with their ground state (22 atoms, 3×3×3 k-mesh, 3×3×3 k-mesh for the density and further k-points of its own for the field's response): 2.8 min on 16 vCPUs (Intel Xeon)."]}}